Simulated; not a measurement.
{"formula": "Ba2AgAuBi2", "space_group": "P-6m2", "property": "plasma frequency and Fermi velocity", "method": {"name": "r²SCAN+rVV10", "program": "The DFT code and BoltzTraP2 26.3.1", "known_error": "In our tests on 28 metals, its plasma frequencies missed the measured ones by 13% in the median and were mostly too high, most of all in the magnets Fe and FeSn, at 1.7 and 2.6 times the measured."}, "notes": ["BoltzTraP2 interpolated the bands from 352 irreducible k-points. The sums over the Fermi surface are at 300 K, without spin–orbit coupling. The plasma frequency is Drude's, unscreened. All electrons are taken to have one mean free path λ, which isn't calculated. Correlations that make electrons heavier are left out."], "caution": "Some of these results are doubtful; see the notes after them.", "structure": {"cell": {"a": 4.927, "c": 9.259}, "sites": [["Ba", "2g", 0, 0, 0.2513], ["Ag", "1c", "1/3", "2/3", 0], ["Au", "1f", "2/3", "1/3", 0.5], ["Bi", "1d", "1/3", "2/3", 0.5], ["Bi", "1e", "2/3", "1/3", 0]], "relaxed_in": "r²SCAN+rVV10", "starting_structure": "a calculated one from the Open Quantum Materials Database"}, "values": {"plasma_frequency_eV": 0.77, "rms_fermi_velocity_1e5_m_per_s": 5.06, "resistivity_times_mean_free_path_1e-16_ohm_m2": 444, "lowest_plasma_frequency_eV": 0.39, "highest_plasma_frequency_eV": 0.9, "resistivity_times_mean_free_path_along_best_axis_1e-16_ohm_m2": 342, "resistivity_times_mean_free_path_along_worst_axis_1e-16_ohm_m2": null}, "ground_state": {"method": "r²SCAN+rVV10", "program": "dft", "energy_above_hull_meV_per_atom": 1, "magnetic_order": "none"}, "notes_on_the_results": {"notes": ["The plasma frequency is 0.90 eV in the ab plane and 0.39 along c, with a root mean square of 0.77. On their own k-mesh, these sums have 0.029 states per eV and atom at the Fermi level.", "The resistivity times λ is 342 × 10⁻¹⁶ Ω m² in the ab plane and 1100 along c, with a harmonic mean of 444. A product of over 999 isn't given as a value, since it is only rough, and the k-mesh's noise can make it far too low.", "In this method it has few carriers, whose number rests on a slight overlap of the bands, so these figures are only rough.", "The remaining notes are on the crystal's structure and ground state.", "The crystal's relaxation began in space group P3m1 with 6 atoms in the primitive cell, and ended within 0.03 Å of the higher symmetry of space group P-6m2."]}, "run_times": {"this_property": ["r²SCAN+rVV10 single point with band energies (6 atoms, 288 k-points, bands at 54 k-points): 23 s on 4 vCPUs (AMD EPYC).", "r²SCAN+rVV10 single point with band energies, 4 runs (6 atoms, 288 k-points): from 13 s (bands at 126 k-points) to 26 s (bands at 352 k-points) on 16 vCPUs (AMD EPYC), summing to 73 s.", "BoltzTraP2, band interpolation and Boltzmann transport, 3 runs (6 atoms, 5 bands): from 3 s (54 irreducible k-points) to 3 s (352 irreducible k-points) on 4 vCPUs (AMD EPYC), summing to 9 s.", "Together these used 22 vCPU-minutes."]}}